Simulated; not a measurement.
{"formula": "YMnGaO5", "space_group": "Pbam", "property": "lattice thermal conductivity", "of": {"temperature_K": 600}, "method": {"name": "the phonons' Boltzmann equation with three-phonon, four-phonon and isotope scattering but none by spins, and wave-like tunnelling between branches, on forces from r²SCAN+U", "program": "The DFT code, phono3py 4.13 and FourPhonon 1.3, with our own scripts for the force constants", "known_error": "In our test of r²SCAN near 300 K on 44 crystals that are bonded in three dimensions, it lay typically 13% above single crystals' measured values and 50% above polycrystals', and one in ten was off by a factor of 2. None of those was a metal or a magnet, or held hydrogen."}, "notes": ["The crystal is taken as perfectly ordered, and any mixing of its elements on one kind of site, as in a solid solution, would usually lower the conductivity, and greatly if their masses differ widely.", "The conductivity is a mean over directions, for the perfect lattice as it is at 0 K, whether or not that survives to this temperature.", "The force constants were fitted to the forces in 46 randomly displaced supercells, with Born charges found by perturbation theory with PBEsol+U, on the crystal as relaxed in that, with a U of 3.9 eV on Mn.", "The forces are those of the ferromagnetic state that was calculated, at 0 K. Heat that the spins carry is left out, and so is their scattering of phonons. That scattering would lower the lattice's part, above all where the spins are disordered. In our test at 300 K, MnF₂, MnO and MnTe, and NiO and Fe₂O₃ with a U, came out at 0.7 to 1.4 times their measured conductivities, but Cr₂O₃ at 3.4 times.", "The strongest bonds set the cubic forces' share, which says little of a loosely held atom.", "The carriers' medians are weighted by the heat that each mode carries, and that of the free path needn't be the product of the other two. These medians follow whichever modes still carry the heat, so more scattering can raise them.", "Branches are counted from the lowest at each wavevector.", "The phonons' mesh has 175 wavevectors, and a listed mode's share of the heat is that of all its equivalent wavevectors together. The modes nearest Γ also stand for the longer waves that the mesh misses, so their shares, and those of the lowest frequencies, depend on the mesh.", "Tunnelling between branches is in the conductivity, and is left out of the shares of the heat and of the medians.", "An element's sites are numbered in the order in which the structure lists them.", "The heat capacity and the diffusivity too are the vibrations' alone.", "Wavevectors q are in the reciprocal axes of the conventional cell.", "The remaining notes are on the crystal's structure and ground state.", "In our tests on oxides, the gap in r²SCAN with a U missed measured ones by 0.5 eV on average, and was about as often too wide as too narrow.", "r²SCAN+U can choose the wrong magnetic order, or give one to a crystal that really has none."], "caution": "The crystal's structure or ground state is in some doubt; see the notes after the results.", "values": {"conductivity_W_per_m_K": 5.5, "conductivity_by_axis_W_per_m_K": {"a": 4.2, "b": 5.5, "c": 6.7}, "isotopically_pure_conductivity_W_per_m_K": 5.5, "conductivity_in_100_nm_grains_W_per_m_K": 4.1, "conductivity_by_axis_within_one_100_nm_grain_W_per_m_K": {"a": 3.0, "b": 4.1, "c": 5.2}, "frequency_below_which_heat_is_carried_in_100_nm_grains_cm-1": {"50%": 89, "90%": 286}, "percent_of_heat_by_the_lowest_three_branches_in_100_nm_grains": 64, "lattice_thermal_diffusivity_mm2_per_s": 1.6, "isochoric_heat_capacity_MJ_per_m3_K": 3.48, "heat_carriers": {"median_free_path_nm": 34, "median_speed_km_per_s": 3.8, "median_lifetime_ps": 6.0, "percent_of_heat_capacity_that_carries_half_the_heat": 0.45}, "frequency_below_which_heat_is_carried_cm-1": {"50%": 77, "90%": 223}, "percent_of_heat_by_frequency_cm-1": {"0 to 50": 22, "50 to 100": 45, "100 to 150": 16, "150 to 200": 5, "200 to 250": 3, "250 to 300": 2, "300 to 350": 1, "350 to 400": 2, "over 400": 4}, "percent_of_heat_by_branch": {"1": 22, "2": 27, "3": 25, "4": 3, "5": 2, "6": 2, "7 to 96": 20}, "modes_that_carry_the_most_heat": [{"branch": 3, "at": "q = (0, 0, 1/7)", "equivalent_wavevectors": 2, "frequency_cm-1": 68, "speed_km_per_s": 7.9, "lifetime_ps": 15, "percent_of_heat": 4.9}, {"branch": 3, "at": "q = (0, 1/5, 0)", "equivalent_wavevectors": 2, "frequency_cm-1": 64, "speed_km_per_s": 7.8, "lifetime_ps": 13, "percent_of_heat": 3.9}, {"branch": 3, "at": "q = (1/5, 0, 0)", "equivalent_wavevectors": 2, "frequency_cm-1": 60, "speed_km_per_s": 6.4, "lifetime_ps": 14, "percent_of_heat": 3.4}, {"branch": 3, "at": "q = (1/5, 1/5, 0)", "equivalent_wavevectors": 4, "frequency_cm-1": 87, "speed_km_per_s": 6.8, "lifetime_ps": 7.9, "percent_of_heat": 3.3}, {"branch": 2, "at": "q = (0, 1/5, 1/7)", "equivalent_wavevectors": 4, "frequency_cm-1": 55, "speed_km_per_s": 4.6, "lifetime_ps": 17, "percent_of_heat": 3.2}, {"branch": 2, "at": "q = (1/5, 1/5, 1/7)", "equivalent_wavevectors": 8, "frequency_cm-1": 65, "speed_km_per_s": 4.2, "lifetime_ps": 10.0, "percent_of_heat": 2.9}, {"branch": 2, "at": "q = (1/5, 0, 1/7)", "equivalent_wavevectors": 4, "frequency_cm-1": 48, "speed_km_per_s": 3.7, "lifetime_ps": 22, "percent_of_heat": 2.8}, {"branch": 2, "at": "q = (0, 1/5, 0)", "equivalent_wavevectors": 2, "frequency_cm-1": 32, "speed_km_per_s": 4.0, "lifetime_ps": 36, "percent_of_heat": 2.7}], "heat_capacity_weighted_anharmonic_linewidth_percent_of_frequency": 3.1, "cubic_forces_at_classical_thermal_displacements_percent_of_harmonic": 19, "four_phonon_percent_of_heat_carrying_phonons_scattering": 5, "tunnelling_percent_of_conductivity": 14}, "structure": {"cell": {"a": 7.269, "b": 8.466, "c": 5.672}, "sites": [["Y", "4g", 0.1339, 0.3311, 0], ["Mn", "4e", 0, 0, 0.2516], ["Ga", "4h", 0.1081, 0.646, 0.5], ["O", "4f", 0, 0.5, 0.2719], ["O", "4g", 0.1604, 0.057, 0], ["O", "4h", 0.1508, 0.0697, 0.5], ["O", "8i", 0.106, 0.7948, 0.2438]], "relaxed_in": "r²SCAN+U (U = 1.7 eV on Mn)", "starting_structure": "a calculated one from the Materials Project"}, "ground_state": {"method": "r²SCAN+U", "program": "dft", "energy_above_hull_meV_per_atom": 0, "magnetic_order": "ferromagnetic", "kind_of_order_is_decided_in_this_method": false}, "notes_on_the_results": {"notes": ["The conductivity would be 5% higher without four-phonon scattering, and unchanged in the relaxation-time approximation.", "Our own correction for the longest sound waves, which phono3py's mesh samples poorly, gives 17% of the conductivity.", "The grains' walls are taken to scatter every phonon. The conductivity in grains includes 0.77 W/(m K) of tunnelling, which was calculated again with the walls' scattering added to the modes' widths. The values by axis within one grain include tunnelling.", "Tunnelling isn't calculated again for the mean values without four-phonon scattering and with one isotope of each element, but is held at 0.77 W/(m K).", "By the fitted force constants, the lowest optical mode at Γ is 112 cm⁻¹, moving the atoms mostly along a, with 34% of its kinetic energy on O (13% on O3 and 11% on O1), 30% on Y, 22% on Mn and 13% on Ga; and the lowest mode of the waves that double the cell, at q = (0, 1/2, 0), is 73 cm⁻¹, moving the atoms mostly along c, with 32% of its kinetic energy on Y, 26% on O (10% on O4), 24% on Ga and 19% on Mn. A mode can be low because its atoms are heavy, so these shares needn't show which atom is held most loosely.", "A separate calculation of its harmonic spectrum, by frozen waves, found no imaginary mode at its own wavevectors.", "The remaining notes are on the crystal's structure and ground state.", "The magnetic order is undecided, since the lowest states are too close to rank with confidence.", "The gap depends on the order: in r²SCAN+U and on the same k-points, another state, with opposed spins and no net moment, has a gap that is 0.26 eV wider."]}, "run_times": {"this_property": ["Drawing of randomly displaced supercells: 3 s on 4 vCPUs (Intel Xeon).", "r²SCAN+U single point, 50 runs (spin-polarised): from 19 s (96 atoms, 4 k-points) to 2.4 min (160 atoms, 6 k-points) on 16 vCPUs, summing to 43 min.", "PBEsol+U single point (32 atoms, 24 k-points, spin-polarised): 24 s on 4 vCPUs (AMD EPYC).", "PBEsol+U single point (32 atoms, 120 k-points, spin-polarised): 19 s on 16 vCPUs (AMD EPYC).", "PBEsol+U relaxation (32 atoms, 24 k-points, spin-polarised, 6 steps): 18 s on 16 vCPUs (AMD EPYC).", "PBEsol+U single point with band energies, 2 runs (32 atoms, 120 k-points, spin-polarised): 26 s (bands at 22 k-points) and 35 s (bands at 53 k-points) on 16 vCPUs (AMD EPYC).", "PBEsol+U DFPT permittivity and Born charges with their ground state (32 atoms, 48 k-points, further k-points of its own for the field's response, spin-polarised): 2.4 min on 16 vCPUs (AMD EPYC).", "phono3py and FourPhonon, phonon Boltzmann transport with three-phonon scattering and randomly sampled four-phonon processes, after a fit of force constants to given forces (32 atoms, 175 three-phonon q-points): 7.0 min on 16 vCPUs (Intel Xeon).", "Together these used 15 vCPU-hours."]}}